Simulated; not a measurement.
{"formula": "K2Zn2O3", "space_group": "P2_1/c", "property": "relaxed structure and formation energy", "method": {"name": "r²SCAN", "program": "dft", "known_error": "On oxides and halides in our tests, it missed measured formation enthalpies by 0.07 eV per atom and volumes by 1% on average. Its competing phases and elements may have used any of our builds. Put on one zero, their energies agreed within 0.13 meV per atom in nine of ten, but about one magnetic run in fifty ended in another state."}, "notes": ["A learned potential took the relaxation's first steps, and DFT finished it. No distortion of lower symmetry was looked for, except any that an order of spins or orbitals brings, so the crystal may be unstable against one.", "The hull is built from a list of measured and predicted phases of these elements, in the same method. Most of those were relaxed by a learned potential and then loosely by DFT, which in a few left the potential's cell as it was.", "A label such as O1 counts that element's sites, in the structure's order.", "The formation energy is relative to bcc K, hcp Zn and O₂ molecules.", "The relaxed crystal is itself among the listed phases, one from the Materials Project.", "The gap of an oxide of Zn, Cd, In or tetravalent Sn in r²SCAN is often half the real one."], "values": {"formation_energy_eV_per_atom": -1.548, "energy_above_hull_meV_per_atom": 1, "cohesive_energy_eV_per_atom": 3.43, "band_gap_eV": 2.03, "gap_is_direct": true, "least_direct_gap_eV": 2.03, "density_g_per_cm3": 4.12, "volume_Å3_per_atom": 14.79, "magnetic_order": "none", "dimensions_of_bonding": 3, "is_polar": false, "nearest_neighbours_Å": {"Zn–O": 1.93, "K–O": 2.59}, "neighbours": {"K": "6 O (4 at 2.59 to 2.71 and 2 at 3.16 to 3.20 Å), 2 Zn at 3.09 and 3.12 Å and 1 K at 3.12 Å [2 more O at 3.54 to 3.63 Å]", "Zn": "4 O at 1.93 to 2.08 Å [ZnO₄ tetrahedron, angles 92 to 119°]", "O1": "2 Zn at 1.93 Å (180° apart) and 4 K (2 at 2.59 and 2 at 2.64 Å)", "O2": "3 Zn (1 at 1.99, 1 at 2.01 and 1 at 2.08 Å) and 4 K (2 at 2.70 to 2.71 and 2 at 3.16 to 3.20 Å)"}, "shortest_distances_of_other_pairs_Å": {"Zn–Zn": 2.84}, "lowest_mixture_of_other_formulas": [{"formula": "K2Zn3O4", "space_group": "C2/c", "share_of_atoms": 0.643, "formation_energy_eV_per_atom": -1.587, "structure_is_from": "the Materials Project"}, {"formula": "K2ZnO2", "space_group": "Ibam", "share_of_atoms": 0.357, "formation_energy_eV_per_atom": -1.481, "structure_is_from": "the Materials Project"}], "energy_above_that_mixture_meV_per_atom": 1}, "structure": {"cell": {"a": 5.832, "b": 6.155, "c": 6.328, "beta": 114.26}, "sites": [["K", "4e", 0.1844, 0.1304, 0.4265], ["Zn", "4e", 0.3334, 0.6123, 0.5738], ["O", "2a", 0, 0, 0], ["O", "4e", 0.4104, 0.6396, 0.2929]], "relaxed_in": "r²SCAN", "before_relaxation": {"source": "a calculated one from the Materials Project", "space_group": "P2_1/c", "cell": {"a": 5.845, "b": 6.181, "c": 6.308, "beta": 114.15}, "sites": [["K", "4e", 0.1854, 0.1326, 0.4272], ["Zn", "4e", 0.3325, 0.614, 0.5733], ["O", "2a", 0, 0, 0], ["O", "4e", 0.4103, 0.6364, 0.2905]]}}, "notes_on_the_results": {"notes": ["Through its 4 O, Zn shares an edge with 1 Zn, and corners with 5 Zn (Zn–O–Zn 128 to 180°). That count leaves out K.", "Learned potentials relaxed some other structures of this formula and put them higher, and DFT didn't calculate them, so one may still be lower. The nearest is in space group P4_32_12, and is estimated to lie about 15 meV per atom higher.", "No moments survive from a start with parallel spins.", "The band gap is direct, at Γ."]}, "run_times": {"relaxation_and_ground_state": ["The learned potential PET-MAD, first guess at the structure, which DFT may not use (14 atoms): 14 s on 4 vCPUs (AMD EPYC).", "r²SCAN single point, 2 runs (14 atoms): 9 s (48 k-points, spin-polarised) and 12 s (180 k-points) on 4 vCPUs (AMD EPYC 9R45).", "r²SCAN relaxation (14 atoms, 48 k-points, 4 steps): 12 s on 4 vCPUs (Intel Xeon 6975P-C).", "r²SCAN single point with band energies, 2 runs (14 atoms, 48 k-points): 13 s (bands at 5 k-points) and 19 s (bands at 105 k-points) on 4 vCPUs (Intel Xeon).", "Together these used 5.3 vCPU-minutes."]}}